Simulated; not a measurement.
{"formula": "Ga2GeTe", "space_group": "I-42d", "property": "point defect", "of": {"defect": "interstitial Te"}, "method": {"name": "r²SCAN+rVV10 supercell at one k-point, searched from several starting structures in PBEsol, corrected for its size, and set against HSE06's band edges", "program": "VASP 6.6.1, with our DFT code for the band edges and the permittivity, and pydefect 0.10.1 for the correction", "known_error": "This sort of defect wasn't checked systematically, but donors' levels deeper than 0.1 eV were 0.4 eV from measured ones on average, and anion vacancies' 0.6 eV; formation energies were 0.5 eV off for Schottky and Frenkel pairs, nearly all in halides, and a like calculation of neutral oxygen vacancies was 0.8 eV off."}, "notes": ["Charges from +2 to −2 were calculated, in a supercell of 48 atoms whose images lie 11.1 Å apart. There, at one mean-value k-point, away from Γ, VASP relaxed 16 defect structures with PBEsol, and then, with r²SCAN+rVV10, the best at each charge that the defect held. A relaxation stops, often at its first step in the second functional, once it is predicted to gain under 4 meV more in the first or 8 meV in the second, and that gain is counted. One that runs out of steps may have up to 50 meV left. The size correction (after Kumagai and Oba) uses a static permittivity of 15.7 to 16.3 by axis.", "The remaining notes are on the crystal's structure and ground state.", "Without spin–orbit coupling, a narrow gap in r²SCAN+rVV10 of a compound of Sb, Te, Hg or Tl can be too wide as well as too narrow.", "With spin–orbit coupling a gap in r²SCAN+rVV10 is usually too narrow, so it needn't be nearer the real one than the gap without."], "caution": "Some of these results are doubtful; see the notes after them.", "values": {"host_band_gap_eV": 1.13, "stable_charges": [0, -2], "further_charges_may_be_stable": true, "transition_levels": [{"charges": "0/-2", "above_valence_band_eV": 1.03, "below_conduction_band_eV": 0.11}], "formation_energy_with_fermi_level_at_valence_band_top_eV": {"+2": 3.33, "+1": 3.2, "0": 3.17, "-1": 4.29, "-2": 5.23}, "formation_energy_with_fermi_level_in_mid_gap_eV": 3.17, "growth_for_these_energies": {"favours_the_defect": "most", "chemical_potentials_from_elements_at_0_K_eV": {"Te": -0.77}, "in_equilibrium_with": ["solid GaGeTe from the Materials Project", "solid GaTe from the Materials Project"]}, "opposite_growth": {"chemical_potentials_from_elements_at_0_K_eV": {"Te": -0.9}, "in_equilibrium_with": ["elemental Ga", "elemental Ge"], "adds_to_formation_energy_eV": 0.12}, "capture_of_a_carrier": {"charge_before": -2, "captures": "hole", "zero_phonon_line_eV": 0.94, "relaxation_energy_eV": 0.26, "mean_phonon_energy_meV": 15, "huang_rhys_factor": 17.5, "classical_barrier_to_nonradiative_capture_eV": 0.43, "emission_peak_if_radiative_eV": 0.68, "emission_width_at_300_K_eV": 0.28}}, "structure": {"cell": {"a": 5.934, "c": 11.879}, "sites": [["Ga", "8d", 0.2056, 0.25, 0.125], ["Ge", "4a", 0, 0, 0], ["Te", "4b", 0, 0, 0.5]], "relaxed_in": "r²SCAN+rVV10", "starting_structure": "a calculated one from the Alexandria database"}, "ground_state": {"method": "r²SCAN+rVV10", "program": "our DFT code", "energy_above_hull_meV_per_atom": 0, "magnetic_order": "none"}, "notes_on_the_results": {"notes": ["Aligned by the mean electrostatic potential, HSE06's valence-band top lies 0.13 eV below r²SCAN+rVV10's, and its conduction-band bottom 0.23 eV above r²SCAN+rVV10's, whose gap is 0.77 eV with the supercell's settings. These values leave out spin–orbit coupling, which narrows the ground state's gap by 0.17 eV. Unless it is said below, a deep level stays put while those edges move, so its depth changes by that edge's shift.", "The level (0/−2) takes more than one electron at once, but there the charge −1 lies 0.09 eV higher, so near that a negative U isn't shown. No positive state was found to be stable in the gap (though the crossing (+1/0) lies only 0.03 eV inside the valence band).", "At a charge of −2, it has 3 Ga at 2.59 to 2.72 Å and 1 Te at 3.06 Å, and one Te atom has moved 1.3 Å away from it. At a charge of 0, it has 3 Ga at 2.58 to 3.07 Å, 1 Te at 2.79 Å and 1 Ge at 3.00 Å, and one Te atom has moved 1.5 Å away from it.", "At a charge of +2 it or the atoms near it can rearrange, but the best such structure that was found misses being stable by 0.16 eV where it comes nearest: it has 1 Ga at 2.47 Å and 2 Ge at 2.62 Å, and one Ga atom has moved 1.4 Å away from it.", "From its element at 0 K, whatever else that would form, it costs 0.77 eV less.", "At a charge of −2 the defect can capture a hole from the valence-band top, which frees 0.94 eV. The atoms then move, by 4.4 amu^½ Å in mass-weighted distance, and give 0.26 eV to phonons, so the emission peaks at 0.68 eV. Of that relaxation, 0.02 eV is the correction for the cell's size, mostly for the ions' polarisation beyond it. The motion and its forces are only those within the cell. By the forces that set off that motion, the phonons' mean energy is 15 meV, and so the Huang–Rhys factor is 17. That makes the band 0.15 eV wide at half its height in the cold, and 0.28 eV at 300 K. The two states' parabolas cross 0.43 eV up, which is the classical barrier to capture without light. Any error in HSE06's gap passes into these energies. This capture is at the level (−1/−2), 0.94 eV above the valence-band top and 0.19 eV below the conduction-band bottom. That isn't among the levels above, since the state at a charge of −1 misses being stable by 0.09 eV where it comes nearest. In that state, with one unpaired electron and 35% of the atoms' spin on two Te, it has 3 Ga at 2.59 to 2.93 Å and 1 Te at 2.87 Å, and one Te atom has moved 1.2 Å away from it. Stiff modes rule the phonons' mean energy, so the Huang–Rhys factor is a lower bound. In our tests in GaN, this method's emission peaks were 0.15 to 0.9 eV too low.", "That near the conduction-band bottom, and at so high a charge, (0/−2) may not lie in the gap at all, given the error of the correction for the cell's size.", "The level (0/−2) lies inside r²SCAN's own conduction band, and would leave the gap if it moved with that edge to HSE06's. Each charge's spin was chosen in PBEsol, at a k-point that splits degenerate levels, so a higher one may be the true one. Only its likeliest places were calculated, so a lower one may have been missed. Only the nearest neighbours are listed, so longer bonds may be left out."]}, "run_times": {"this_property": ["Our DFT code, r²SCAN single point, 2 runs (8 atoms): 12 s (75 k-points) and 16 s (200 k-points) on 4 vCPUs (Intel Xeon).", "Our DFT code, r²SCAN single point with band energies, 3 runs (8 atoms): from 6 s (5×5×5 k-mesh, bands at 4 k-points) to 23 s (147 k-points, bands at 3 k-points) on 4 vCPUs, summing to 51 s.", "Our DFT code, HSE06 single point with band energies (8 atoms, 75 k-points, bands at 3 k-points): 58 s on 16 vCPUs (AMD EPYC).", "Our DFT code, r²SCAN DFPT Γ-point phonons, permittivity and Born charges with their ground state (8 atoms, 200 k-points, further k-points of its own for the field's response): 3.3 min on 4 vCPUs (AMD EPYC 9R45).", "pydefect, finite-size charge corrections, 17 runs: 2 to 3 s each on 4 vCPUs, summing to 43 s.", "Its runs, timed or not, include those on the perfect crystal, and any on an element, but not those behind its hull of competing phases."]}}